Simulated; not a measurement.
{"formula": "MgHg2CdTe4", "space_group": "I-42m", "property": "vacancy", "of": {"defect": "Cd vacancy", "charge": 0}, "method": {"name": "r²SCAN+rVV10 supercell, relaxed in a fixed cell", "program": "dft", "known_error": "In 25 pure metals the vacancy's energy was 0.3 eV from the measured one on average and up to 1.1 eV off, and five vacancies other than O's in compounds with a gap were 0.2 to 1.1 eV too low; no alloy or metallic compound was checked, and of magnetic compounds only two oxides, whose O vacancies were 0.3 and 0.9 eV too high."}, "notes": ["It is in a supercell of 64 atoms that repeats every 13.0 Å.", "In the compound the chemical potential of Cd is at most its element's, and wherever it is lower, the vacancy costs less by as much.", "Only the neutral defect was calculated, though in a crystal with a gap a charged one may cost less.", "The values leave out spin–orbit coupling.", "The remaining notes are on the crystal's structure and ground state.", "The ground state's two gaps alone don't show whether spin–orbit coupling has inverted the bands.", "Without spin–orbit coupling, a narrow gap in r²SCAN+rVV10 of a compound of Sb, Te, Hg or Tl can be too wide as well as too narrow.", "With spin–orbit coupling a gap in r²SCAN+rVV10 is usually too narrow, unless the bands are inverted, so it needn't be nearer the real one than the gap without."], "caution": "Some of these results are doubtful; see the notes after them.", "structure": {"cell": {"a": 6.513, "c": 12.954}, "sites": [["Mg", "2a", 0, 0, 0], ["Hg", "4d", 0, 0.5, 0.25], ["Cd", "2b", 0, 0, 0.5], ["Te", "8i", 0.2475, 0.2475, 0.1231]], "relaxed_in": "r²SCAN+rVV10", "starting_structure": "a calculated one from the Alexandria database"}, "values": {"formation_energy_with_its_atom_put_in_its_element_eV": 2.47, "element_as": "hcp Cd (space group P6_3/mmc)", "change_of_net_moment_muB": 0.0}, "ground_state": {"method": "r²SCAN+rVV10", "program": "dft", "energy_above_hull_meV_per_atom": 11, "magnetic_order": "none"}, "notes_on_the_results": {"notes": ["With no atom moved, it would take 3.07 eV in a run without spin, and perhaps far less with spin.", "Relaxing moves the nearest atoms: 4 Te by 0.28 to 0.68 Å inwards. The only distance that shortens by 0.4 Å or more, to under 3.6 Å, is Te–Te, from 4.58 to 2.80 Å. Further out, 2 Hg move by 0.6 Å.", "The crystal's gap in r²SCAN+rVV10 is 0.72 eV, and the vacancy leaves no level deep in it, and no free electrons or holes.", "A learned potential (PET-OMat) gave DFT its first guess, and found no other low minimum by pushing the atoms around this vacancy. Two further starting structures for DFT had a new bond between two of the vacancy's anions. One of those gave the lowest form. Also relaxed: the same site from its first guess, 0.01 eV higher (its largest move is Te's 0.35 Å); the same site from a starting structure with bonded anions, 0.56 eV higher (its largest move is Te's 0.92 Å and its shortest new contact is Te–Te at 2.82 Å)."]}, "run_times": {"this_property": ["The learned potential PET-OMat, relaxations of a supercell with a vacancy (63 atoms, 1 defect position): 24 s on 16 vCPUs (AMD EPYC).", "r²SCAN+rVV10 relaxation in a fixed cell, 4 runs (9 k-points): from 53 s (63 atoms, 5 steps) to 1.9 min (63 atoms, 8 steps) on 16 vCPUs (AMD EPYC), summing to 6.2 min.", "r²SCAN+rVV10 single point, 8 runs (63 atoms): from 36 s (16 k-points) to 91 s (9 k-points, spin-polarised) on 16 vCPUs (AMD EPYC), summing to 9.3 min.", "r²SCAN+rVV10 single point, 3 runs: from 6 s (8 atoms, 72 k-points) to 11 min (63 atoms, 9 k-points, spin-polarised) on 4 vCPUs, summing to 14 min.", "r²SCAN+rVV10 single point (63 atoms, 9 k-points, spin-polarised): 5 s on one H100 GPU.", "r²SCAN+rVV10 relaxation in a fixed cell (63 atoms, 9 k-points, 5 steps): 2.0 min on 16 vCPUs (Intel Xeon).", "Together these used 5.7 vCPU-hours and 5 s of an H100.", "Its runs, timed or not, include those on the perfect crystal, but not any shared ones behind its element's energy."]}}